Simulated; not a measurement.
{"film": "amorphous Ga–Zn oxide (Ga:Zn = 1:1)", "defect": "two H in an oxygen vacancy", "series": "Pairs of H in oxygen vacancies in amorphous Ga–Zn oxide (Ga:Zn = 1:1), from site to site", "method": "Plane-wave PAW DFT in our DFT code, at the one k-point (¼, ¼, ¼) and at the film's own fixed lattice. r²SCAN found the structures, with the middle of a smooth cutoff at 330 eV in the searches and then at 540 eV. HSE06, DD-PBE0 and HISS are single points at those structures, at 510 eV. DD-PBE0 has 1/ε∞ = 0.306 of exact exchange, by the film's calculated ε∞, and HISS is a double range-separated hybrid. An even number of electrons was relaxed without spin, and then tested for a lower magnetic state in r²SCAN, but in the hybrids only at saddles with a narrow gap. \"HSE06, relaxed\" is no single point, but has each structure converged again in HSE06. At each charge DFT relaxed starting structures about the site, and for a full shell that stayed there a learned potential proposed more. The lowest form at the site was taken, which needn't be the lowest in the cell. Where hops were searched, it then settled, step by step, into any lower minimum that it reaches with its electrons kept, either over less than 0.2 eV or, if that minimum is no hop away, by a way no higher than its lowest hop. Values are for the settled form unless they say otherwise. At charge 0 only forms with both H on metals were searched, and others may lie lower. At +2, which was searched less widely, the pair is H₂, or one H on metal with a hydroxyl near it. A formation energy has the Fermi level at the conduction edge, counts O from ½O₂ and H from ½H₂ at rest, and has Kumagai and Oba's correction for a charge's images. A level (q/q′) is the Fermi level at which those charges tie. Levels are counted from the same method's conduction edge in the perfect cell, with its atoms at rest, so a negative one is in the gap and a positive one in the band. That edge is at Γ, from a 2×2×2 mesh. Electrons that spread over more than a quarter of the atoms are the band's, and give no value. Atoms' shares and charges, lengths and harmonic wavenumbers are r²SCAN's. A free energy adds the ideal gas and three modes for each atom that comes or goes, and no other change in the film's vibrations or edges. To see whether the glass itself had relaxed, each full shell's form was undone, with any missing O put back in the best of up to 25 holes. A form one hop away wasn't, and may include such a gain. It's the end of one of the lowest few hops, and others may end lower. In, Ga and Zn count as bonded to O within 2.65, 2.35 and 2.5 Å, and to H within 2.45, 2.2 and 2.25. A bond to O is broken or made if it passes that by 0.15 Å on both sides. Coordinates are in Å from the O, the vacant site, the H or the middle of two H.", "film's_making": "The film is modelled by 8 cubic, periodic and stoichiometric cells of 162 atoms, with no surface and no hydrogen of their own. A learned potential cooled each from a melt, at 10 K/ps from 1,900 to 700 K, at no pressure. r²SCAN relaxed the cells to zero pressure, though a cube keeps a shear stress of about 1 GPa, and aged them: it put a vacancy (neutral, and +2) or a proton at each O, or a hydride beside each metal atom, relaxed, undid that and relaxed again, and kept any form that was over 0.04 eV lower with no O–O or metal–metal bond. A wider search can still find lower ones. A sputtered or ALD film isn't made so, and its structure may differ.", "known_errors": "At 34 sites r²SCAN's search was repeated with twice the effort and another seed. Of their 60 forms, 49 kept their energy within 0.05 eV. Seven came out lower, by up to 0.4 eV (about 30% of r²SCAN's gap), and four higher, by up to 0.75. Forms in five compositions were relaxed again in cells eight times as large, in r²SCAN at the lower cutoff and with no new search. Some bare vacancies then gave their electrons to the band, and fell by 0.4 to 1.5 eV (30% of r²SCAN's gap or more), so the small cell can hold forms that a film wouldn't. They were all three neutral ones whose filled level lay within 0.3 eV of the conduction edge, three of 13 from there to 0.7, and seven of nine at +1 within 0.6, but none of 13 deeper forms. With electrons kept at the defect, 39 levels moved by 0.05 eV (root mean square; 4% of that gap), and 81 formation energies by 0.06, but 20 others, in which more than five atoms move over 0.5 Å, by 0.18 (15%). At the same structures, 16 r²SCAN levels differed in VASP by 0.04 eV, and 40 formation energies by 0.07 (root mean squares; 3 and 5% of the gap). From each method's conduction edge, 29 levels lay on average 0.57 eV higher in r²SCAN than in the RPA with G₀W₀'s edge, and 0.40 higher in HSE06 (19 and 14% of G₀W₀'s gap). DD-PBE0's and HISS's differed from the RPA's by 2 and 5% of it (root mean squares), though their gaps are 17% wider.", "lab_check": "We found no measured thermodynamic level or formation energy of this defect in an amorphous film, so those and their trends with composition are unchecked. HSE06's gap of amorphous InGaZnO₄ is 21% under measured ones, and DD-PBE0's and HISS's are 8 to 9% over.", "cell": {"atoms": "Ga36 Zn36 O90", "side_Å": 12.71, "film's_density_g/cm³": 5.17}, "site": "cell 3, site 78 (GaZn2), an O that was chosen at random, apart from its cell's others", "that_O_in_the_perfect_film": {"its_metals_(and_how_many_O_each_has)": "Ga at 1.79 Å (4 O), Zn at 1.90 Å (4 O), Zn at 1.95 Å (4 O)", "Bader_charge_e": -1.29, "electron's_potential_energy_over_the_mean_at_O_eV": 0.56, "atoms_within_3.5_Å_xyz": "O 0.00 0.00 0.00; Ga -0.72 1.62 -0.25; Zn 1.26 -0.70 -1.24; Zn -1.36 -1.07 0.91; Zn 0.52 1.06 2.48; O -0.71 -0.42 2.72; O -1.01 2.21 1.60; O -2.30 1.60 -1.17; O 1.98 1.89 1.52; O 0.28 3.00 -0.89; O -3.02 0.12 1.11; O 2.37 -2.09 -0.58; O 2.26 0.82 -2.22; O -1.67 -2.82 0.28; O 0.58 -0.96 -3.13"}, "cell's_gap_eV": {"r²SCAN": 1.62, "HSE06": 2.84, "DD-PBE0": 4.11, "HISS": 3.76, "HSE06, relaxed": 2.87}, "calculated_static_permittivity_in_the_correction": 10.8, "charges": [{"charge": "+2", "starting_structures": "31, of which 1 went to another place or bonding", "hydrogen_is": "one H on metal and a hydroxyl", "hydrogen": [{"nearest_O_Å": 2.824, "its_metals": "Ga at 1.65 Å (3 O), Zn at 2.05 Å (3 O), Zn at 2.11 Å (3 O)", "other_H_Å": 2.984, "Bader_charge_e": -0.45}, {"nearest_O_Å": 0.984, "next_O_Å": 1.98, "between_those_O_Å": 2.87, "nearest_O's_metals": "Zn at 1.96 Å (3 O), Zn at 2.13 Å (4 O), Zn at 2.25 Å (4 O)", "other_H_Å": 2.984, "Bader_charge_e": 0.61}], "from_the_chosen_site_Å": 1.49, "film's_change": {"furthest_move": "O by 0.42 Å"}, "atoms_within_3.5_Å_xyz": "H 0.17 1.48 0.09; H -0.17 -1.48 -0.09; O -1.02 -1.36 0.39; Zn -1.10 0.35 1.34; Zn 1.73 0.76 -1.02; O 2.52 -0.66 -0.13; O 0.87 -2.36 -1.52; O 0.90 0.47 -2.79; Ga -0.48 2.99 0.06; O -0.23 0.93 2.97; Zn -2.28 -2.09 -1.34; O -2.69 1.42 1.56; Zn -0.82 -2.72 2.01", "H's_wavenumbers_cm⁻¹": [3405, 1534, 974, 910, 741, 675], "formation_energy_eV": {"r²SCAN": 3.21, "HSE06": 3.62, "DD-PBE0": 4.71, "HISS": 4.59, "HSE06, relaxed": 3.65}, "of_which_the_images'_correction_in_r²SCAN_eV": 0.58, "to_add_for_a_free_energy_eV": {"for its O, against 0.2 bar of O₂": {"100 °C": -0.4}, "for its H, against 0.05 bar of H₂": {"100 °C": 0.74}, "note": "Those two gases can't be in equilibrium together. In H₂, water sets a far lower potential for O, which wasn't calculated."}}, {"charge": "+1", "starting_structures": "2, of which 2 gave electrons to the conduction band", "no_form": "r²SCAN found none here, and the hybrids weren't tried."}, {"charge": "0", "starting_structures": "39, of which 2 went to another place or bonding", "hydrogen_is": "two H on metals", "hydrogen": [{"nearest_O_Å": 2.497, "its_metals": "Zn at 1.71 Å (3 O), Zn at 1.77 Å (3 O)", "other_H_Å": 2.31, "Bader_charge_e": -0.45}, {"nearest_O_Å": 2.798, "its_metals": "Ga at 1.61 Å (3 O), Zn at 1.82 Å (3 O)", "other_H_Å": 2.31, "Bader_charge_e": -0.44}], "from_the_chosen_site_Å": 0.87, "film's_change": {"furthest_move": "O by 0.75 Å", "move_over_0.5_Å": "1 O and 1 Zn", "bonds_broken": "2 Zn–O", "bonds_made": "1 Zn–O"}, "H's_wavenumbers_cm⁻¹": [1728, 1324, 1082, 790, 644, 519], "formation_energy_eV": {"r²SCAN": 4.46, "HSE06": 4.47, "DD-PBE0": 4.55, "HISS": 4.82, "HSE06, relaxed": 4.46}, "a_lower_form_one_hop_away": {"hop": "from two H on metals to H₂", "barrier_in_r²SCAN_eV": 0.89, "formation_energy_eV": {"r²SCAN": 3.69, "HSE06": 3.66, "DD-PBE0": 3.78, "HISS": 4.08, "HSE06, relaxed": 3.65}}, "to_add_for_a_free_energy_eV": {"for its O, against 0.2 bar of O₂": {"100 °C": -0.4}, "for its H, against 0.05 bar of H₂": {"100 °C": 0.61}, "note": "Those two gases can't be in equilibrium together. In H₂, water sets a far lower potential for O, which wasn't calculated."}}], "level_(+2/0)_from_the_conduction_edge_eV": {"r²SCAN": 0.62, "HSE06": 0.43, "DD-PBE0": -0.08, "HISS": 0.12, "HSE06, relaxed": 0.4}, "that_level_with_the_lower_forms_one_hop_away_eV": {"r²SCAN": 0.24, "HSE06": 0.02, "DD-PBE0": -0.46, "HISS": -0.25, "HSE06, relaxed": 0.0}, "stable_charge_at_the_conduction_edge,_before_any_hop": {"r²SCAN": "+2", "HSE06": "+2", "DD-PBE0": "0", "HISS": "+2", "HSE06, relaxed": "+2"}, "those_methods_agree_on_it": false, "formation_energy_of_this_site's_vacancy_with_no_H,_before_any_settling_elsewhere,_by_charge_eV": {"+2": {"r²SCAN": 4.86, "HSE06": 5.32, "DD-PBE0": 6.48, "HISS": 6.45, "HSE06, relaxed": 5.33}, "0": {"r²SCAN": 3.64, "HSE06": 3.5, "DD-PBE0": 3.64, "HISS": 3.97, "HSE06, relaxed": 3.49}}, "energy_of_filling_it_from_H₂,_for_each_H,_with_electrons_at_the_conduction_edge_eV": {"from charge 0 to 0": {"r²SCAN": 0.41, "HSE06": 0.49, "DD-PBE0": 0.45, "HISS": 0.43, "HSE06, relaxed": 0.48}, "from charge +2 to 0": {"r²SCAN": -0.2, "HSE06": -0.42, "DD-PBE0": -0.97, "HISS": -0.81, "HSE06, relaxed": -0.44}}, "notes": ["In HISS and relaxed HSE06, the other charge is the stable one after that hop."], "note_on_the_runs": "A run of rough relaxations has up to four, with the time of all and the steps of the longest.", "run_times": ["rough r²SCAN relaxations of a search, in our DFT code, 24 runs (162 to 163 atoms): 83 to 1,372 s each on 4 vCPUs (AMD EPYC, Intel Xeon).", "relaxations with a learned potential, and not DFT, 2 runs (163 atoms): 6 s each on one shared H100.", "r²SCAN relaxation and single point, in our DFT code, 3 runs (162 to 163 atoms): 227 to 425 s each on 8 vCPUs (Intel Xeon).", "single points in HSE06, DD-PBE0, HISS, with the search for lower states, in our DFT code, 3 runs (162 to 163 atoms): 46 to 48 s each on one H100.", "HSE06 relaxation and single point, in our DFT code, 3 runs (162 to 163 atoms): 20 to 33 s each on one H100.", "r²SCAN force constants by finite differences, in our DFT code, 3 runs (162 to 163 atoms): 134 to 1,320 s each on 8 vCPUs (AMD EPYC, Intel Xeon).", "the molecule O₂ in each method, in our DFT code (2 atoms): 79 s on one H200.", "the molecule H₂ in each method, in our DFT code (2 atoms): 50 s on one H200.", "single points in r²SCAN, HSE06, DD-PBE0, HISS, with the search for lower states, in our DFT code (162 atoms): 125 s on one H100.", "single points in HSE06, with the search for lower states, in our DFT code (162 atoms): 37 s on one H100."]}